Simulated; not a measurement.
{"material": "amorphous Si₅₉Al₃₀Zr₁₁ oxynitride with 34% N", "nominal_atomic_percent": {"Al": 11.62, "N": 20.83, "O": 40.43, "Si": 22.86, "Zr": 4.26}, "how_its_cells_were_made": "The learned potential PET-MAD-S 1.6 cooled 6 melts of about 98 atoms (starting temperature 3600 to 4100 K) at 79 to 89 K/ps, with its pressure corrected to DFT's, to 45% of their starting temperature, and then to 300 K in a few ps. VASP, in r²SCAN+rVV10 without spin, then relaxed each glass's atoms and volume at 0 K. Springs kept the hot anions from pairing. So fast a quench leaves more disorder than a real glass has, and the composition may really crystallise or unmix.", "cell": "Number 1 of 6. One cell's values scatter about the glass's.", "atoms_in_the_cell": {"Al": 12, "N": 20, "O": 40, "Si": 22, "Zr": 4}, "structure": {"method": "A learned potential's quench, last relaxed in r²SCAN+rVV10 by our DFT code.", "cubic_cell_side_angstrom": 10.617, "positions_angstrom": {"Al": [[7.36, 2.98, 1.67], [7.55, 8.71, 0.24], [6.2, 9.8, 3.34], [8.94, 9.28, 2.46], [8.36, 0.32, 5.34], [0.44, 5.59, 6.34], [7.82, 3.24, 6.75], [6.19, 2.18, 4.8], [5.22, 8.46, 6.84], [1.08, 3.67, 2.79], [3.51, 0.06, 9.91], [3.05, 5.11, 4.62]], "N": [[0.56, 7.08, 10.32], [6.58, 7.22, 6.38], [8.31, 0.1, 7.2], [6.07, 2.64, 6.54], [2.28, 0.52, 4.79], [9.0, 9.37, 4.46], [3.91, 2.86, 8.77], [7.19, 9.87, 1.85], [0.93, 1.94, 8.59], [7.12, 5.98, 8.62], [3.04, 0.31, 8.13], [3.5, 7.89, 7.35], [6.36, 8.9, 8.2], [4.69, 5.31, 7.5], [2.59, 5.51, 8.88], [10.35, 6.59, 5.0], [10.49, 9.68, 9.0], [8.89, 2.28, 2.4], [6.4, 7.22, 1.0], [7.51, 10.38, 10.03]], "O": [[6.75, 0.47, 4.51], [0.28, 9.93, 6.46], [8.57, 7.49, 2.79], [2.23, 6.29, 3.63], [1.89, 0.11, 10.53], [2.63, 2.61, 6.51], [1.4, 4.89, 1.61], [5.07, 5.18, 10.19], [9.96, 1.22, 4.75], [4.75, 4.93, 4.67], [4.87, 10.43, 0.28], [10.42, 3.82, 3.98], [6.27, 3.26, 3.25], [4.82, 5.27, 2.11], [7.44, 4.41, 0.6], [10.09, 1.22, 0.08], [2.45, 3.48, 4.07], [0.24, 3.95, 6.79], [6.33, 1.84, 0.95], [10.26, 10.55, 2.39], [7.01, 5.72, 3.4], [4.39, 9.75, 5.8], [0.07, 4.46, 9.36], [4.38, 1.7, 4.61], [0.97, 2.09, 2.13], [8.92, 2.88, 8.05], [0.47, 6.59, 7.76], [4.48, 10.08, 3.17], [7.55, 4.89, 6.26], [8.1, 2.62, 5.05], [8.51, 7.85, 9.47], [8.91, 8.15, 7.1], [5.77, 0.88, 8.44], [3.55, 7.09, 0.78], [9.37, 8.77, 0.8], [0.69, 8.09, 2.8], [6.36, 8.1, 3.79], [6.43, 3.45, 8.98], [1.75, 8.54, 4.98], [2.33, 5.66, 6.13]], "Si": [[10.19, 1.42, 1.67], [7.0, 7.16, 2.59], [0.89, 5.86, 9.15], [4.01, 4.57, 8.93], [9.64, 9.67, 7.47], [1.04, 7.29, 4.21], [2.57, 1.95, 8.03], [5.51, 2.42, 8.08], [6.43, 0.29, 0.6], [7.52, 7.62, 8.06], [10.04, 8.32, 10.02], [7.03, 10.45, 8.43], [0.57, 0.58, 9.68], [4.95, 6.33, 0.87], [10.46, 3.29, 8.22], [2.79, 2.15, 5.0], [6.35, 5.66, 7.05], [3.92, 0.04, 4.51], [5.69, 4.78, 3.39], [3.24, 6.25, 7.42], [9.38, 2.6, 4.01], [6.8, 4.79, 9.8]], "Zr": [[0.43, 10.1, 4.26], [8.42, 7.43, 5.03], [2.38, 9.5, 6.83], [1.68, 6.78, 1.44]]}}, "density": {"method": "The volume that VASP's r²SCAN+rVV10 gave after the learned potential's quench.", "known_error": "It was 4% from the measured density (root mean square) in 45 oxide glasses and dense films.", "g_per_cm3": 3.09}, "thermal_conductivity": {"method": "Calculated by the harmonic theory of Allen and Feldman, in r²SCAN+rVV10 without spin, by our plane-wave PAW DFT code. That relaxed the cell's atoms again at its volume, to 0.003 eV/Å, and found its force constants by perturbation theory, at 500 eV and Γ. They were interpolated to 4×4×4 wavevectors, with the long-ranged forces of the Born charges. A mode's diffusivity sums its couplings to the others by the heat flux, and we gave that sum's delta function a Gaussian's standard deviation of 1.6 meV, which is four spacings of the lower half of the modes. The modes have Bose–Einstein statistics, and the structure is frozen at every temperature. Anharmonicity, the long free paths of sound waves, any electrons' heat and a film's interfaces are left out.", "known_error": "It usually reads low, and it failed its check on films. For about 55 bulk oxide glasses at room temperature, it gave a median 0.8 of the measured value, and 0.65 to 1.1 for eight in ten. About a quarter of those were measured as diffusivities, which we multiplied by our own heat capacities. For 19 oxide and nitride films the median was 0.8 too, but that range was 0.5 to 1.6, and it predicted the changes between one laboratory's films no better than assuming none. In–Zn and In–Ga–Zn oxides read 0.45 to 0.75, and no oxide of Hf or Zr could be checked. Other temperatures are nearly unchecked, and the cold values can be much lower still, as Si₃N₄'s was at 100 K.", "at_300_k_w_per_m_k": 0.984, "along_x_y_and_z_at_300_k_w_per_m_k": [0.993, 1.03, 0.931], "by_temperature_w_per_m_k": {"100 K": 0.421, "150 K": 0.628, "200 K": 0.782, "250 K": 0.897, "300 K": 0.984, "400 K": 1.1, "500 K": 1.18, "600 K": 1.22}}, "dielectric_response": {"method": "Perturbation theory in r²SCAN+rVV10 by our DFT code, on a shifted 2×2×2 mesh, with the ions' part from the harmonic modes at Γ. One soft mode can dominate that part in a cell.", "known_error": "These weren't themselves checked against measurements. In 356 oxide cells both constants were a median 2% above those of a method in VASP, whose static constant erred by about 25% against measured oxides. That one was 1.6 to 1.8 times too high for five of nine films with much La or Zr, and only 0.4 to 0.6 of the four highest measured constants, those of Nb₂O₅, SrTa₂O₆, LaLuO₃ and a bismuth borate.", "electronic_dielectric_constant": 3.23, "static_dielectric_constant": 7.93, "mean_born_charges_e": {"Al": 2.79, "N": -2.29, "O": -1.91, "Si": 3.22, "Zr": 4.47}}, "run_times": ["r²SCAN+rVV10 relaxation, perturbation theory with a field and Allen–Feldman sums in our DFT code (98 atoms): 392 s on 16 vCPUs (AMD EPYC)."]}